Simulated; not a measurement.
{"formula": "CeAuSn", "space_group": "P6_3mc", "property": "magnetic ordering temperature, exchange couplings and magnons", "method": {"name": "r²SCAN linear response, with a classical Monte Carlo", "program": "The DFT code and UppASD 6.0.2", "known_error": "Our tests had too few crystals with such spins to give its error."}, "notes": ["These values belong to the calculated collinear order, which may well not be the real one, and another order would have others.", "The spins are turned slightly, with all the electrons free to relax, and the energy is mapped on E = −Σ J e·e over pairs of unit vectors, so a positive J favours parallel spins.", "The response is on a k-mesh of 108 points, with 132 empty bands and a smearing of 0.05 eV.", "The Curie–Weiss temperature is much rougher than an ordering temperature, and can have the wrong sign where couplings compete.", "With the same couplings, quantum spins S would have mean-field and Curie–Weiss temperatures (S + 1)/S times as large as these classical ones.", "The remaining notes are on the crystal's structure and ground state.", "r²SCAN leaves the 4f electron of trivalent Ce at the Fermi level, which can make an insulator a metal. A partly filled 4f shell has several states in r²SCAN, and a calculation can end in one that is up to 0.1 eV per atom above the lowest.", "The ground state's two gaps alone don't show whether spin–orbit coupling has inverted the bands.", "In our tests on intermetallic compounds and pnictides of trivalent Ce, HSE06 closed so narrow a gap in about half, and widened it in most others. So the gap in r²SCAN can be too wide as well as too narrow, and the crystal may be a metal.", "r²SCAN can choose the wrong magnetic order, or give one to a crystal that really has none."], "caution": "Some of these results are doubtful; see the notes after them.", "structure": {"cell": {"a": 4.76, "c": 7.773}, "sites": [["Ce", "2a", 0, 0, 0], ["Au", "2b", "1/3", "2/3", 0.1907], ["Sn", "2b", "1/3", "2/3", 0.7768]], "relaxed_in": "r²SCAN", "starting_structure": "a measured one from the Crystallography Open Database"}, "values": {"neel_temperature_K": null}, "measured": ["The measured magnetic order is antiferromagnetic, at low temperature (quoted by Reimann et al., Zeitschrift für Naturforschung B: A Journal of Chemical Sciences, 2023).", "The measured Néel temperature is 4.4 K (quoted by Reimann et al., Zeitschrift für Naturforschung B: A Journal of Chemical Sciences, 2023).", "A real order can be non-collinear, or repeat over a longer distance than any of the few arrangements that are calculated."], "ground_state": {"method": "r²SCAN", "program": "dft", "energy_above_hull_meV_per_atom": 0, "magnetic_order": "antiferromagnetic", "kind_of_order_is_decided_in_this_method": false}, "notes_on_the_results": {"notes": ["Because of the f moments of Ce, none of the figures below is given as a value.", "In this calculation it is an insulator. That is judged on a k-mesh, between whose points so narrow a gap may close. Its spins are Ce 1.05 μB, with what they induce around them. Spin–orbit coupling is left out, and the functional describes the f moments of Ce badly, so what follows may be far from the truth.", "The chief couplings in meV, each with the first atom's number of such neighbours and how their spins lie: Ce–Ce +5.57 (2 at 3.89 Å, parallel), −0.83 (6 at 4.76 Å, 67% opposed), −0.32 (12 at 6.15 Å, 67% opposed), +0.54 (2 at 7.77 Å, parallel).", "All of one atom's couplings add up to: Ce +15.4 meV. In such a sum each counts as positive where it favours this order. The model fades them out between 7 and 14 Å, and each sum is of the faded ones, though the chief couplings are given whole. In the model, parallel spins lie 6.6 meV per spin above this order, with the structure held.", "Cooled in UppASD, the model ends in a spiral or canted state, 0.48 meV per spin below this order. That gain is 5.9% of the cooled state's energy. In that state the Ce–Ce pairs at 4.76 Å that are parallel in this order have a mean cosine of −0.50, and the Ce–Ce pairs at 6.15 Å that are parallel in this order have a mean cosine of −0.50.", "In a classical Monte Carlo (UppASD) the cooled state orders at 31 K, against 63 K in mean field. That state isn't the collinear order that was calculated. Couplings from small turns may not hold so far from the calculated order, so they suggest only that turning some spins would lower it. The Curie–Weiss temperature is +8.2 K.", "In our tests this response put near neighbours' couplings up to about 4 meV too far in favour of the order that it started from. With couplings as weak as these, that can decide whether the order is stable, and raise its temperature and its magnons' energies and speeds.", "The remaining notes are on the crystal's structure and ground state.", "The magnetic order is undecided, since the states that were compared may fill their orbitals differently."]}, "run_times": {"this_property": ["r²SCAN single point (12 atoms, 54 k-points, spin-polarised, light settings): 2.5 min on 4 vCPUs (AMD EPYC).", "r²SCAN single point with exchange couplings (12 atoms, 108 k-points, spin-polarised): 7.6 min on 16 vCPUs (AMD EPYC).", "UppASD, classical Heisenberg Monte Carlo temperature scan with the model's ground state (4 spins and 288 couplings per cell, supercells of some thousands of spins): 46 s on 16 vCPUs (AMD EPYC).", "Together these used 2.4 vCPU-hours."]}}